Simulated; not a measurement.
{"step": "RuO* → Ru* + O*", "face": "RuAl(110)", "about": "Part of a network of reactions for the thermal atomic layer deposition of RuAl on itself. The slab was cut from the crystal at rev-vdW-DF2's lattice (a = 2.993 Å), and is 6.3 Å thick, with its lowest 50% of atoms held and Al and Ru outermost. In rev-vdW-DF2 its surface energy is 42% above that of the lowest face that was tried, (100), at chemical potentials midway between those of the film's equilibria with its two neighbouring solids. In rev-vdW-DF2's tests of this slab with Cl, CO and an adatom, a finer k-mesh than the energies' moved an energy of adsorption by up to 0.007 eV (0.4%), a wider cell (where the site was the same) by 0.01 eV (0.6%), and more held layers by 0.05 eV (2.7%), where the percentages are of those energies' mean size. The clean slab has no moment in rev-vdW-DF2, but r²SCAN+rVV10 has a magnetic state that is 1 meV an atom lower, which isn't used.", "method": "Plane-wave PAW DFT in our DFT code. rev-vdW-DF2 made the structures and vibrations, from starts that learned potentials proposed, and r²SCAN+rVV10, optB88-vdW and RPBE are single points on those structures. optB88-vdW is close kin to rev-vdW-DF2, so their agreement shows little, and RPBE has no dispersion, so it binds large fragments too weakly. A star marks what is adsorbed. Each fragment is alone in its cell on a clean face, where a film that grows is crowded and rough. Energies are electronic, with no zero-point energy unless they say so. The slab is Al32Ru32, with its lowest 32 atoms held, in a cell of 1.01 nm² by 22.5 Å, with a dipole correction. Its k-mesh is 2×2 shifted for structures and 3×3 for energies, which are extrapolated from a Gaussian smearing of 0.2 eV. Each energy had a search for lower electronic states. rev-vdW-DF2's also tested for a magnet, and the other methods have spin only where it found one. Wavenumbers are with the slab held still, so by the reduced mass the stretch of a bond to one of its atoms is too low, by up to about half where that atom is much the lighter. Reactants and products are each at their lowest found, and apart, from runs that aren't among those timed here. Atoms count as bonded within 1.22 times the sum of their covalent radii plus 0.1 Å, and hollows of different stacking aren't told apart.", "search": "The learned potential PET-MAD began 18 scans and 40 guesses with the bonds half made, and refined the lowest, which it also tried at 24 other places. Another learned potential climbed from 32 copies of the lowest tops. DFT tried 3 of the lowest paths, and a lower one may exist. Moves between sites and conformers are taken to be faster than the step. One calculator jumped between all these structures, which is the likely cause of any warning on its trajectory's energy.", "known_errors": ["Against 15 barriers of small molecules on Ru, Rh, Ir and NiAl, derived from measurements (three are those of functionals that match molecular beams, one of them RPBE), the mean absolute error was 0.41 eV (46% of the mean size) in rev-vdW-DF2, 0.50 (55%) in r²SCAN+rVV10, 0.35 (39%) in optB88-vdW and 0.16 (18%) in RPBE. On average rev-vdW-DF2 put the 7 from the gas 0.56 eV (77%) too low, the 5 splittings on the surface 0.29 eV (31%) too low and the 3 recombinations 0.28 eV (22%) too high. In rev-vdW-DF2, 29 differences between them of over 0.2 eV (0.87 on average) were 58% off, and 86% had the right sign. So rev-vdW-DF2 missed our pass mark (0.2 eV and 25%, with differences under 50% off and 85% right in sign). RPBE met it. Trends between faces are barely tested. No measured case had a halogen, a precursor or a large ligand, or was on Mo or a silicide.", "In all 26 whole reactions that were checked against tabulated enthalpies (of metal halides, carbonyls and RuO₄), all four methods put the way from the gaseous precursor to the film too far uphill, by a mean 1.6 to 1.9 eV a molecule (47% to 57% of the mean size). Their spread doesn't show this error, and how it's shared among the steps is unknown.", "A random 162 steps were searched again on PET-MAD alone, about three times as hard and from another seed. In rev-vdW-DF2 its top was over 0.1 eV lower (about 14% of a typical barrier) in 24, and that much higher in 11. Only 10 of the lower ones were converged saddles that lead to the products, and those were at most 0.5 eV lower.", "As a test of the program alone, VASP made r²SCAN+rVV10 single points on the same structures for 1099 steps of smaller fragments without spin. Its barriers differed from our DFT code's by a mean 0.004 eV (0.6% of their mean size), and by at most 0.03."], "outcome": "The top is a saddle that was converged on DFT's forces, with a negative curvature along its mode. DFT relaxations from its two sides gave the structures before and after it. Those could stop at 0.05 eV/Å, so either may be a shelf and no true minimum.", "top_above_the_reactants_eV": {"rev-vdW-DF2": 0.23, "r²SCAN+rVV10": 0.19, "optB88-vdW": 0.16, "RPBE": 0.54, "range": "0.38 eV, 136% of their mean size (0.07 eV without RPBE)"}, "reaction_energy_eV": {"rev-vdW-DF2": -0.54, "r²SCAN+rVV10": -0.72, "optB88-vdW": -0.59, "RPBE": -0.16, "range": "0.56 eV, 111% of their mean size (0.18 eV without RPBE)", "signs": "agree"}, "rates": {"about": "By transition-state theory, at kT/h over the highest in free energy of the top and the two sides, with no tunnelling, diffusion or count of equivalent paths. Where two fragments meet, a constant is per site, and is to be multiplied by both coverages. The adsorbate's atoms vibrate harmonically on a rigid slab, with imaginary modes and those under 50 cm⁻¹ raised to that, which understates the entropy of what is loosely bound.", "°C": [200, 300, 400], "forward": {"rev-vdW-DF2_zero_point_change_to_the_top_eV": -0.02, "rev-vdW-DF2_prefactor_over_the_top_at_300_°C_per_s": "8.8e+11", "log10_rate_constant_per_s": {"rev-vdW-DF2": [9.7, 10.1, 10.4], "r²SCAN+rVV10": [10.1, 10.4, 10.7], "optB88-vdW": [10.4, 10.7, 10.9], "RPBE": [6.4, 7.4, 8.1], "range": [4.0, 3.3, 2.8], "range_without_RPBE": [0.7, 0.6, 0.5]}}, "backward": {"rev-vdW-DF2_zero_point_change_to_the_top_eV": -0.03, "rev-vdW-DF2_prefactor_over_the_top_at_300_°C_per_s": "6.2e+12", "log10_rate_constant_per_s": {"rev-vdW-DF2": [4.8, 6.2, 7.3], "r²SCAN+rVV10": [3.4, 5.1, 6.3], "optB88-vdW": [5.0, 6.4, 7.4], "RPBE": [5.6, 6.9, 7.8], "range": [2.2, 1.8, 1.5], "range_without_RPBE": [1.6, 1.3, 1.1]}}}, "in_rev-vdW-DF2": {"apart": {"RuO*": "Ru to 2 Al and 2 Ru", "Ru*": "Ru to 2 Al and 2 Ru", "O*": "O to 1 Al and 2 Ru"}, "along_the_path": {"before": {"eV_against_the_top_on_the_structures_mesh": -0.21, "parting_Ru1–O2_Å": 1.97, "bonded": "Ru to 2 Al and 2 Ru; O to 1 Al and 1 Ru"}, "top": {"eV_against_the_top_on_the_structures_mesh": 0.0, "parting_Ru1–O2_Å": 2.17, "bonded": "Ru to 2 Al and 2 Ru; O to 2 Al and 1 Ru"}, "after": {"eV_against_the_top_on_the_structures_mesh": -0.45, "parting_Ru1–O2_Å": 3.33, "bonded": "Ru to 2 Al and 2 Ru; O to 2 Al and 1 Ru"}}, "at_the_top": {"bonds_to_the_slab_Å": {"Ru1–Ru(s)": [2.29, 2.46], "Ru1–Al(s)": [2.53, 2.92], "O2–Al(s)": [1.85, 2.17], "O2–Ru(s)": [2.13]}, "own_bonds_Å": {"Ru1–O2": 2.17}, "bader_charge_e": -1.54, "bader_charges_e": {"Ru1": -0.21, "O2": -1.33}, "work_function_eV": {"clean": 4.91, "with_it": 4.72}, "d_band_centre_of_the_bonded_atoms_when_clean_eV": -0.83, "largest_move_of_a_slab_atom_Å": 0.22, "wavenumbers_cm-1": "98i 101 174 211 347 443", "structure_Å": "Ru1 0.00 0.00 1.67; O2 -2.14 -0.06 1.32; Al(s) -2.08 1.33 0.10; Al(s) 1.54 -1.25 0.11; Ru(s) 0.67 1.36 -0.05; Ru(s) -1.13 -1.29 -0.09; Al(s) -3.70 -1.03 0.16"}}, "run_times": ["a search for a fragment's poses with the learned potential PET-MAD (66 atoms): 166 s on 16 vCPUs (Intel Xeon).", "a search for a step's saddles with the learned potential PET-MAD (66 atoms): 450 s on 16 vCPUs (Intel Xeon).", "rev-vdW-DF2 search for a saddle and its ends in our DFT code, with the learned potential PET-MAD choosing the steps, 2 runs (66 atoms): 584 to 869 s each on 16 vCPUs (Intel Xeon).", "rev-vdW-DF2 relaxation of a slab in our DFT code (64 atoms): 22 s on 16 vCPUs (AMD EPYC).", "rev-vdW-DF2 single point on a slab in our DFT code, with a search for lower electronic states, 3 runs (64 to 66 atoms): 40 to 566 s each on 16 vCPUs (AMD EPYC, Intel Xeon).", "r²SCAN+rVV10 single point on a slab in our DFT code, with a search for lower electronic states, 2 runs (64 to 66 atoms): 60 to 315 s each on 16 vCPUs (AMD EPYC, Intel Xeon).", "optB88-vdW single point on a slab in our DFT code, with a search for lower electronic states, 2 runs (64 to 66 atoms): 36 to 61 s each on 16 vCPUs (AMD EPYC, Intel Xeon).", "RPBE single point on a slab in our DFT code, with a search for lower electronic states, 2 runs (64 to 66 atoms): 22 to 25 s each on 16 vCPUs (Intel Xeon).", "searches for saddles and their ends with a learned potential, and not DFT (66 atoms): 11 s on one shared H100.", "rev-vdW-DF2 force constants of an adsorbate by finite differences in our DFT code (66 atoms): 127 s on 16 vCPUs (AMD EPYC)."]}